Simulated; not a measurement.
{"formula": "RhCuZnGa", "space_group": "F-43m", "property": "orbital make-up of the electronic states", "method": {"name": "r²SCAN, with Löwdin's projections of the states", "program": "our DFT code", "known_error": "In our tests on 61 crystals, our DFT code and VASP agreed within 0.05 eV on a centre and 1 point on a share nine times in ten, but another choice of orbitals often changes a share by 10 to 60% of itself, and typically moves a centre by 0.1 eV, or by 0.3 for an early metal's d and 0.7 for a metal's p."}, "notes": ["Our DFT code projects the states on free atoms' orbitals, made orthogonal by Löwdin's method, and our own script averages over energy, so counts and shares are approximate.", "A shell's centre is the mean energy of the middle 80% of its filled states, over all its element's atoms, and its marks are the means around their 10% and 90% points. Its count includes its share of the bonds, so a formally empty shell has one too.", "In our tests against measurement (in arXiv:1505.05245 and arXiv:2007.11150), r²SCAN put the d states of Zn and Cd 1.6 to 3.2 eV too high.", "Energies are from the Fermi level, and states are counted down to −12 eV, or −17 for Zn 3d, Ga 4s and Ga 4p. A shell may have gaps between its marks, so its centre is a mean and needn't be a level. Weight in a distant band can pull a mark far out, and the centre too.", "Densities of states are of both spins, and are converged to about 5%, except beside narrow peaks and in dips. Those at the Fermi level are averaged over about 0.1 eV, so beside a steep edge they take in its tail.", "The rest of the states lies in shells that aren't named, such as most elements' outer s, or in no orbital, as between the atoms. Most metals' empty p shells aren't projected on, so their neighbours' counts and shares take in part of that weight."], "structure": {"cell": {"a": 5.947}, "sites": [["Rh", "4a", 0, 0, 0], ["Cu", "4b", 0.5, 0.5, 0.5], ["Zn", "4c", 0.25, 0.25, 0.25], ["Ga", "4d", 0.75, 0.75, 0.75]], "relaxed_in": "r²SCAN", "starting_structure": "a calculated one from the Alexandria database"}, "values": {"filled_shells": {"Rh 4d": {"electrons_per_atom": 8.6, "centre_eV": -2.74, "lower_mark_eV": -5.4, "upper_mark_eV": -1.1}, "Cu 3d": {"electrons_per_atom": 9.8, "centre_eV": -3.57, "lower_mark_eV": -4.7, "upper_mark_eV": -2.5}, "Zn 3d": {"electrons_per_atom": 10.0, "centre_eV": -7.74, "lower_mark_eV": -8.0, "upper_mark_eV": -7.0}, "Ga 4s": {"electrons_per_atom": 1.2, "centre_eV": -7.74, "lower_mark_eV": -9.8, "upper_mark_eV": -3.5}, "Ga 4p": {"electrons_per_atom": 2.7, "centre_eV": -4.18, "lower_mark_eV": -7.7, "upper_mark_eV": -0.7}}, "states_at_the_fermi_level_per_eV_per_atom": 0.39, "mean_states_per_eV_per_atom_in_ranges_from_the_fermi_level": {"−1.5 to 0 eV": 0.36, "−0.3 to 0 eV": 0.43, "0 to 0.3 eV": 0.36, "0 to 1.5 eV": 0.3}, "shares_at_the_fermi_level_percent": {"Rh 4d": 41, "Ga 4p": 28, "Cu 3d": 7, "Ga 4s": 4, "Zn 3d": 1, "the rest": 19}, "states_at_the_fermi_level_per_eV_per_atom_of_its_element": {"Rh 4d": 0.64, "Cu 3d": 0.12, "Zn 3d": 0.012, "Ga 4s": 0.06, "Ga 4p": 0.44}}, "ground_state": {"method": "r²SCAN", "program": "our DFT code", "energy_above_hull_meV_per_atom": 75, "magnetic_order": "none"}, "notes_on_the_results": {"notes": ["Within 1.5 eV of the Fermi level the density of states, per eV and atom and averaged over about 0.1 eV, is highest (0.54) at the lower end of that range. Within 1.5 eV of the Fermi level it is lowest (0.23) at −1.20 eV."]}, "run_times": {"this_property": ["Our DFT code, r²SCAN single point with density of states (4 atoms, 10×10×10 k-mesh, 19×19×19 k-mesh for the density of states): 39 s on 4 vCPUs (Intel Xeon)."]}}